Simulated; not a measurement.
{"series": "XPS shifts: pairs of H in oxygen vacancies in amorphous In–Ga–Zn oxides with In:Ga = 5:1", "what_changes": "Zn's share of the cations, and the rate of cooling where the members' names differ in it", "about": "These values are gathered from the members' own records, and the series may have further members that aren't given here. A pair of members is compared in the methods that have both. The methods disagree on it if two put it in opposite orders, each by more than any stated margin, and it's otherwise too close to tell if one is within that margin. Signs are counted likewise. A percentage is null where the mean size is within the margin. Agreement between methods doesn't show that they're right.", "quantities": [{"quantity": "the mean over a film of the In 3d shift of the nearest metal to an H on metal at charge 0, with the hole, in eV", "methods_and_checks": ["Plane-wave PAW DFT in VASP 6.6.1, with the potentials In_d, Ga_d_GW, Zn, O and H, at 450 eV, in a periodic amorphous cell of about 72 metal atoms, made self-consistent at the one k-point (¼, ¼, ¼). Each run begins with a rough one in PBEsol, which in a charged cell gives a BRMIX warning, as it starts from neutral atoms. Every run is a single point at a structure that r²SCAN relaxed in our DFT code, in a cell that a learned potential had quenched. A defect's structure is a minimum from a search about one site. It needn't be the lowest there, nor its charge the stable one. The cell has one defect for about 100 O, and a uniform background cancels any charge. Its O are matched to the perfect film's by the least movement, which also names any vacant site, and a distance from the defect is from the nearest of that site and its H. r²SCAN and LAK are meta-GGAs, and HSE06 is a screened hybrid. A shift is a core electron's binding energy, as XPS sees it, less its element's mean in the perfect cell. An initial-state shift has no hole, and is that of the depth of r²SCAN's 1s level, for the metals too. A shift with the hole comes from the cost in total energy of taking an electron from one atom's O 1s, In 3d, Ga 2p or Zn 2p shell and out of the cell, while the valence electrons relax, without spin, and the atoms and the other core electrons are held. That cost less the 1s level's depth is set against its mean over eight O, or two atoms of that metal, drawn at random from the perfect cell, and the difference is added to the initial-state shift. A defect's cell is aligned with the perfect one on the levels of the half of the atoms that lie furthest from the defect. The atoms described are any hydroxyl's O, the nearest metal to any H on metal and, where electrons are trapped, the nearby metal or pair of metals whose spheres gain most s electrons in r²SCAN. Beside an H, those must also match the metals that hold the electrons in our DFT code. If that leaves no O or no metal, the most changed one is added, which is that within 4 Å whose 1s level the defect moves most, up or down. In, Ga and Zn count as bonded to O within 2.65, 2.35 and 2.5 Å, and to H within 2.45, 2.2 and 2.25, and H to O within 1.3. An initial-state shift can have the wrong sign beside a defect: in our first 450 or so defects, r²SCAN's hole added 0.4 to 1.0 eV at a hydroxyl, and took 0.3 to 1.0 eV from a metal with trapped electrons, 0.2 ± 0.1 from a hydride's metal and 0.1 ± 0.2 from an O beside a vacancy. Beside a charged defect that was alone, with no free carriers, the shifts would be roughly 0.2 eV higher for each positive charge and lower for each negative one, which can be 100% of them, and that isn't added. The few drawn atoms leave the zero of the shifts with a hole unsure by about 0.04 eV, or 8% of a shift of 0.5 eV. In five defects' cells, a cutoff of 600 eV or four k-points moved r²SCAN's shifts by at most 0.01 eV, or 2% of their mean size. Between gases, such shifts were within about 5% of those of PySCF with all electrons, though each metal had only two or three gases. No larger cell was tried, and no second code has repeated a film. Against hydroxyls' measured O 1s shifts in eight crystalline hydroxides and oxyhydroxides, r²SCAN's were 14% (0.16 eV) off on average, mostly too small, which passes our bar of 25%. LAK's and HSE06's were 12% off. In amorphous InGaZnO₄, ZnGa₂O₄ and ZnAl₂O₄, seven separations of O 1s from a metal's line, less the same in that metal's own oxide, were 92% (0.23 eV) off in r²SCAN, which misses that bar, though the sources themselves scatter by 0.1 to 0.3 eV. The shifts of metal–metal bonds in GaSe and InSe had the right sign and were 33% too small, but are too few for a test. No shift at a vacancy or a hydride was checked. Sites with no such form, which can be most of them, give no value. Two sites that lead to one form count once, and a quantity is over those that have it in all its methods. The methods share their atoms, so they can agree on a difference that is only the sample's scatter."], "members": [{"member": "In:Ga:Zn = 5:1:3, cooled at 10 K/ps", "note": "Over 8 values, with a standard error of about 0.14. In 1, the form leaves a lasting rearrangement of the film.", "r²SCAN": 0.02, "LAK": 0.02, "HSE06": 0.02}, {"member": "In:Ga:Zn = 5:1:6, cooled at 10 K/ps", "note": "Over 4 values, with a standard error of about 0.07. In 3, the form leaves a lasting rearrangement of the film.", "r²SCAN": 0.0, "LAK": 0.0, "HSE06": -0.01}], "agreement": {"margin": 0.2, "all methods": {"on_each_member's_sign": {"agree": 0, "disagree": 0, "too_close_to_tell": 2}, "on_each_pair's_order": {"agree": 0, "disagree": 0, "too_close_to_tell": 1}}, "LAK against r²SCAN": {"on_each_member's_sign": {"agree": 0, "disagree": 0, "too_close_to_tell": 2}, "on_each_pair's_order": {"agree": 0, "disagree": 0, "too_close_to_tell": 1}, "mean_difference": 0.0, "mean_absolute_difference_as_percent_of_the_mean_size": null, "mean_absolute_difference_in_changes_between_members_as_percent_of_their_mean_size": null}, "HSE06 against r²SCAN": {"on_each_member's_sign": {"agree": 0, "disagree": 0, "too_close_to_tell": 2}, "on_each_pair's_order": {"agree": 0, "disagree": 0, "too_close_to_tell": 1}, "mean_difference": -0.005, "mean_absolute_difference_as_percent_of_the_mean_size": null, "mean_absolute_difference_in_changes_between_members_as_percent_of_their_mean_size": null}}}, {"quantity": "the mean over a film of the O 1s shift of a hydroxyl's O at charge +2, with the hole, in eV", "methods_and_checks": ["Plane-wave PAW DFT in VASP 6.6.1, with the potentials In_d, Ga_d_GW, Zn, O and H, at 450 eV, in a periodic amorphous cell of about 72 metal atoms, made self-consistent at the one k-point (¼, ¼, ¼). Each run begins with a rough one in PBEsol, which in a charged cell gives a BRMIX warning, as it starts from neutral atoms. Every run is a single point at a structure that r²SCAN relaxed in our DFT code, in a cell that a learned potential had quenched. A defect's structure is a minimum from a search about one site. It needn't be the lowest there, nor its charge the stable one. The cell has one defect for about 100 O, and a uniform background cancels any charge. Its O are matched to the perfect film's by the least movement, which also names any vacant site, and a distance from the defect is from the nearest of that site and its H. r²SCAN and LAK are meta-GGAs, and HSE06 is a screened hybrid. A shift is a core electron's binding energy, as XPS sees it, less its element's mean in the perfect cell. An initial-state shift has no hole, and is that of the depth of r²SCAN's 1s level, for the metals too. A shift with the hole comes from the cost in total energy of taking an electron from one atom's O 1s, In 3d, Ga 2p or Zn 2p shell and out of the cell, while the valence electrons relax, without spin, and the atoms and the other core electrons are held. That cost less the 1s level's depth is set against its mean over eight O, or two atoms of that metal, drawn at random from the perfect cell, and the difference is added to the initial-state shift. A defect's cell is aligned with the perfect one on the levels of the half of the atoms that lie furthest from the defect. The atoms described are any hydroxyl's O, the nearest metal to any H on metal and, where electrons are trapped, the nearby metal or pair of metals whose spheres gain most s electrons in r²SCAN. Beside an H, those must also match the metals that hold the electrons in our DFT code. If that leaves no O or no metal, the most changed one is added, which is that within 4 Å whose 1s level the defect moves most, up or down. In, Ga and Zn count as bonded to O within 2.65, 2.35 and 2.5 Å, and to H within 2.45, 2.2 and 2.25, and H to O within 1.3. An initial-state shift can have the wrong sign beside a defect: in our first 450 or so defects, r²SCAN's hole added 0.4 to 1.0 eV at a hydroxyl, and took 0.3 to 1.0 eV from a metal with trapped electrons, 0.2 ± 0.1 from a hydride's metal and 0.1 ± 0.2 from an O beside a vacancy. Beside a charged defect that was alone, with no free carriers, the shifts would be roughly 0.2 eV higher for each positive charge and lower for each negative one, which can be 100% of them, and that isn't added. The few drawn atoms leave the zero of the shifts with a hole unsure by about 0.04 eV, or 8% of a shift of 0.5 eV. In five defects' cells, a cutoff of 600 eV or four k-points moved r²SCAN's shifts by at most 0.01 eV, or 2% of their mean size. Between gases, such shifts were within about 5% of those of PySCF with all electrons, though each metal had only two or three gases. No larger cell was tried, and no second code has repeated a film. Against hydroxyls' measured O 1s shifts in eight crystalline hydroxides and oxyhydroxides, r²SCAN's were 14% (0.16 eV) off on average, mostly too small, which passes our bar of 25%. LAK's and HSE06's were 12% off. In amorphous InGaZnO₄, ZnGa₂O₄ and ZnAl₂O₄, seven separations of O 1s from a metal's line, less the same in that metal's own oxide, were 92% (0.23 eV) off in r²SCAN, which misses that bar, though the sources themselves scatter by 0.1 to 0.3 eV. The shifts of metal–metal bonds in GaSe and InSe had the right sign and were 33% too small, but are too few for a test. No shift at a vacancy or a hydride was checked. Sites with no such form, which can be most of them, give no value. Two sites that lead to one form count once, and a quantity is over those that have it in all its methods. The methods share their atoms, so they can agree on a difference that is only the sample's scatter."], "members": [{"member": "In:Ga:Zn = 5:1:3, cooled at 10 K/ps", "note": "Over 6 values, with a standard error of about 0.12. In 1, the form leaves a lasting rearrangement of the film.", "r²SCAN": 1.4, "LAK": 1.54, "HSE06": 1.41}, {"member": "In:Ga:Zn = 5:1:6, cooled at 10 K/ps", "note": "Over 7 values, with a standard error of about 0.12. In 1, the form leaves a lasting rearrangement of the film.", "r²SCAN": 1.32, "LAK": 1.46, "HSE06": 1.33}], "agreement": {"margin": 0.17, "all methods": {"on_each_member's_sign": {"agree": 2, "disagree": 0}, "on_each_pair's_order": {"agree": 0, "disagree": 0, "too_close_to_tell": 1}}, "LAK against r²SCAN": {"on_each_member's_sign": {"agree": 2, "disagree": 0}, "on_each_pair's_order": {"agree": 0, "disagree": 0, "too_close_to_tell": 1}, "mean_difference": 0.14, "mean_absolute_difference_as_percent_of_the_mean_size": 10.3, "mean_absolute_difference_in_changes_between_members_as_percent_of_their_mean_size": null}, "HSE06 against r²SCAN": {"on_each_member's_sign": {"agree": 2, "disagree": 0}, "on_each_pair's_order": {"agree": 0, "disagree": 0, "too_close_to_tell": 1}, "mean_difference": 0.01, "mean_absolute_difference_as_percent_of_the_mean_size": 0.7, "mean_absolute_difference_in_changes_between_members_as_percent_of_their_mean_size": null}}}, {"quantity": "the mean over a film of the O 1s shift of the most changed O within 4 Å at charge 0, with the hole, in eV", "methods_and_checks": ["Plane-wave PAW DFT in VASP 6.6.1, with the potentials In_d, Ga_d_GW, Zn, O and H, at 450 eV, in a periodic amorphous cell of about 72 metal atoms, made self-consistent at the one k-point (¼, ¼, ¼). Each run begins with a rough one in PBEsol, which in a charged cell gives a BRMIX warning, as it starts from neutral atoms. Every run is a single point at a structure that r²SCAN relaxed in our DFT code, in a cell that a learned potential had quenched. A defect's structure is a minimum from a search about one site. It needn't be the lowest there, nor its charge the stable one. The cell has one defect for about 100 O, and a uniform background cancels any charge. Its O are matched to the perfect film's by the least movement, which also names any vacant site, and a distance from the defect is from the nearest of that site and its H. r²SCAN and LAK are meta-GGAs, and HSE06 is a screened hybrid. A shift is a core electron's binding energy, as XPS sees it, less its element's mean in the perfect cell. An initial-state shift has no hole, and is that of the depth of r²SCAN's 1s level, for the metals too. A shift with the hole comes from the cost in total energy of taking an electron from one atom's O 1s, In 3d, Ga 2p or Zn 2p shell and out of the cell, while the valence electrons relax, without spin, and the atoms and the other core electrons are held. That cost less the 1s level's depth is set against its mean over eight O, or two atoms of that metal, drawn at random from the perfect cell, and the difference is added to the initial-state shift. A defect's cell is aligned with the perfect one on the levels of the half of the atoms that lie furthest from the defect. The atoms described are any hydroxyl's O, the nearest metal to any H on metal and, where electrons are trapped, the nearby metal or pair of metals whose spheres gain most s electrons in r²SCAN. Beside an H, those must also match the metals that hold the electrons in our DFT code. If that leaves no O or no metal, the most changed one is added, which is that within 4 Å whose 1s level the defect moves most, up or down. In, Ga and Zn count as bonded to O within 2.65, 2.35 and 2.5 Å, and to H within 2.45, 2.2 and 2.25, and H to O within 1.3. An initial-state shift can have the wrong sign beside a defect: in our first 450 or so defects, r²SCAN's hole added 0.4 to 1.0 eV at a hydroxyl, and took 0.3 to 1.0 eV from a metal with trapped electrons, 0.2 ± 0.1 from a hydride's metal and 0.1 ± 0.2 from an O beside a vacancy. Beside a charged defect that was alone, with no free carriers, the shifts would be roughly 0.2 eV higher for each positive charge and lower for each negative one, which can be 100% of them, and that isn't added. The few drawn atoms leave the zero of the shifts with a hole unsure by about 0.04 eV, or 8% of a shift of 0.5 eV. In five defects' cells, a cutoff of 600 eV or four k-points moved r²SCAN's shifts by at most 0.01 eV, or 2% of their mean size. Between gases, such shifts were within about 5% of those of PySCF with all electrons, though each metal had only two or three gases. No larger cell was tried, and no second code has repeated a film. Against hydroxyls' measured O 1s shifts in eight crystalline hydroxides and oxyhydroxides, r²SCAN's were 14% (0.16 eV) off on average, mostly too small, which passes our bar of 25%. LAK's and HSE06's were 12% off. In amorphous InGaZnO₄, ZnGa₂O₄ and ZnAl₂O₄, seven separations of O 1s from a metal's line, less the same in that metal's own oxide, were 92% (0.23 eV) off in r²SCAN, which misses that bar, though the sources themselves scatter by 0.1 to 0.3 eV. The shifts of metal–metal bonds in GaSe and InSe had the right sign and were 33% too small, but are too few for a test. No shift at a vacancy or a hydride was checked. Sites with no such form, which can be most of them, give no value. Two sites that lead to one form count once, and a quantity is over those that have it in all its methods. The methods share their atoms, so they can agree on a difference that is only the sample's scatter."], "members": [{"member": "In:Ga:Zn = 5:1:3, cooled at 10 K/ps", "note": "Over 6 values, with a standard error of about 0.23. In 1, the form leaves a lasting rearrangement of the film.", "r²SCAN": -0.16, "LAK": -0.17, "HSE06": -0.16}, {"member": "In:Ga:Zn = 5:1:6, cooled at 10 K/ps", "note": "Over 6 values, with a standard error of about 0.13. In 3, the form leaves a lasting rearrangement of the film.", "r²SCAN": -0.12, "LAK": -0.12, "HSE06": -0.11}], "agreement": {"margin": 0.33, "all methods": {"on_each_member's_sign": {"agree": 0, "disagree": 0, "too_close_to_tell": 2}, "on_each_pair's_order": {"agree": 0, "disagree": 0, "too_close_to_tell": 1}}, "LAK against r²SCAN": {"on_each_member's_sign": {"agree": 0, "disagree": 0, "too_close_to_tell": 2}, "on_each_pair's_order": {"agree": 0, "disagree": 0, "too_close_to_tell": 1}, "mean_difference": -0.005, "mean_absolute_difference_as_percent_of_the_mean_size": null, "mean_absolute_difference_in_changes_between_members_as_percent_of_their_mean_size": null}, "HSE06 against r²SCAN": {"on_each_member's_sign": {"agree": 0, "disagree": 0, "too_close_to_tell": 2}, "on_each_pair's_order": {"agree": 0, "disagree": 0, "too_close_to_tell": 1}, "mean_difference": 0.005, "mean_absolute_difference_as_percent_of_the_mean_size": null, "mean_absolute_difference_in_changes_between_members_as_percent_of_their_mean_size": null}}}, {"quantity": "the mean over a film of the change from the perfect film in the mean initial-state shift of the O other than a hydroxyl's within 4 Å of the defect at charge +2, in eV", "methods_and_checks": ["Plane-wave PAW DFT in VASP 6.6.1, with the potentials In_d, Ga_d_GW, Zn, O and H, at 450 eV, in a periodic amorphous cell of about 72 metal atoms, made self-consistent at the one k-point (¼, ¼, ¼). Each run begins with a rough one in PBEsol, which in a charged cell gives a BRMIX warning, as it starts from neutral atoms. Every run is a single point at a structure that r²SCAN relaxed in our DFT code, in a cell that a learned potential had quenched. A defect's structure is a minimum from a search about one site. It needn't be the lowest there, nor its charge the stable one. The cell has one defect for about 100 O, and a uniform background cancels any charge. Its O are matched to the perfect film's by the least movement, which also names any vacant site, and a distance from the defect is from the nearest of that site and its H. r²SCAN and LAK are meta-GGAs, and HSE06 is a screened hybrid. A shift is a core electron's binding energy, as XPS sees it, less its element's mean in the perfect cell. An initial-state shift has no hole, and is that of the depth of r²SCAN's 1s level, for the metals too. A shift with the hole comes from the cost in total energy of taking an electron from one atom's O 1s, In 3d, Ga 2p or Zn 2p shell and out of the cell, while the valence electrons relax, without spin, and the atoms and the other core electrons are held. That cost less the 1s level's depth is set against its mean over eight O, or two atoms of that metal, drawn at random from the perfect cell, and the difference is added to the initial-state shift. A defect's cell is aligned with the perfect one on the levels of the half of the atoms that lie furthest from the defect. The atoms described are any hydroxyl's O, the nearest metal to any H on metal and, where electrons are trapped, the nearby metal or pair of metals whose spheres gain most s electrons in r²SCAN. Beside an H, those must also match the metals that hold the electrons in our DFT code. If that leaves no O or no metal, the most changed one is added, which is that within 4 Å whose 1s level the defect moves most, up or down. In, Ga and Zn count as bonded to O within 2.65, 2.35 and 2.5 Å, and to H within 2.45, 2.2 and 2.25, and H to O within 1.3. An initial-state shift can have the wrong sign beside a defect: in our first 450 or so defects, r²SCAN's hole added 0.4 to 1.0 eV at a hydroxyl, and took 0.3 to 1.0 eV from a metal with trapped electrons, 0.2 ± 0.1 from a hydride's metal and 0.1 ± 0.2 from an O beside a vacancy. Beside a charged defect that was alone, with no free carriers, the shifts would be roughly 0.2 eV higher for each positive charge and lower for each negative one, which can be 100% of them, and that isn't added. The few drawn atoms leave the zero of the shifts with a hole unsure by about 0.04 eV, or 8% of a shift of 0.5 eV. In five defects' cells, a cutoff of 600 eV or four k-points moved r²SCAN's shifts by at most 0.01 eV, or 2% of their mean size. Between gases, such shifts were within about 5% of those of PySCF with all electrons, though each metal had only two or three gases. No larger cell was tried, and no second code has repeated a film. Against hydroxyls' measured O 1s shifts in eight crystalline hydroxides and oxyhydroxides, r²SCAN's were 14% (0.16 eV) off on average, mostly too small, which passes our bar of 25%. LAK's and HSE06's were 12% off. In amorphous InGaZnO₄, ZnGa₂O₄ and ZnAl₂O₄, seven separations of O 1s from a metal's line, less the same in that metal's own oxide, were 92% (0.23 eV) off in r²SCAN, which misses that bar, though the sources themselves scatter by 0.1 to 0.3 eV. The shifts of metal–metal bonds in GaSe and InSe had the right sign and were 33% too small, but are too few for a test. No shift at a vacancy or a hydride was checked. Sites with no such form, which can be most of them, give no value. Two sites that lead to one form count once, and a quantity is over those that have it in all its methods. The methods share their atoms, so they can agree on a difference that is only the sample's scatter."], "members": [{"member": "In:Ga:Zn = 5:1:3, cooled at 10 K/ps", "note": "Over 6 values, with a standard error of about 0.02. In 1, the form leaves a lasting rearrangement of the film.", "r²SCAN": 0.15}, {"member": "In:Ga:Zn = 5:1:6, cooled at 10 K/ps", "note": "Over 7 values, with a standard error of about 0.04. In 1, the form leaves a lasting rearrangement of the film.", "r²SCAN": 0.08}]}, {"quantity": "the mean over a film of the change from the perfect film in the mean initial-state shift of the O within 4 Å of the defect at charge 0, in eV", "methods_and_checks": ["Plane-wave PAW DFT in VASP 6.6.1, with the potentials In_d, Ga_d_GW, Zn, O and H, at 450 eV, in a periodic amorphous cell of about 72 metal atoms, made self-consistent at the one k-point (¼, ¼, ¼). Each run begins with a rough one in PBEsol, which in a charged cell gives a BRMIX warning, as it starts from neutral atoms. Every run is a single point at a structure that r²SCAN relaxed in our DFT code, in a cell that a learned potential had quenched. A defect's structure is a minimum from a search about one site. It needn't be the lowest there, nor its charge the stable one. The cell has one defect for about 100 O, and a uniform background cancels any charge. Its O are matched to the perfect film's by the least movement, which also names any vacant site, and a distance from the defect is from the nearest of that site and its H. r²SCAN and LAK are meta-GGAs, and HSE06 is a screened hybrid. A shift is a core electron's binding energy, as XPS sees it, less its element's mean in the perfect cell. An initial-state shift has no hole, and is that of the depth of r²SCAN's 1s level, for the metals too. A shift with the hole comes from the cost in total energy of taking an electron from one atom's O 1s, In 3d, Ga 2p or Zn 2p shell and out of the cell, while the valence electrons relax, without spin, and the atoms and the other core electrons are held. That cost less the 1s level's depth is set against its mean over eight O, or two atoms of that metal, drawn at random from the perfect cell, and the difference is added to the initial-state shift. A defect's cell is aligned with the perfect one on the levels of the half of the atoms that lie furthest from the defect. The atoms described are any hydroxyl's O, the nearest metal to any H on metal and, where electrons are trapped, the nearby metal or pair of metals whose spheres gain most s electrons in r²SCAN. Beside an H, those must also match the metals that hold the electrons in our DFT code. If that leaves no O or no metal, the most changed one is added, which is that within 4 Å whose 1s level the defect moves most, up or down. In, Ga and Zn count as bonded to O within 2.65, 2.35 and 2.5 Å, and to H within 2.45, 2.2 and 2.25, and H to O within 1.3. An initial-state shift can have the wrong sign beside a defect: in our first 450 or so defects, r²SCAN's hole added 0.4 to 1.0 eV at a hydroxyl, and took 0.3 to 1.0 eV from a metal with trapped electrons, 0.2 ± 0.1 from a hydride's metal and 0.1 ± 0.2 from an O beside a vacancy. Beside a charged defect that was alone, with no free carriers, the shifts would be roughly 0.2 eV higher for each positive charge and lower for each negative one, which can be 100% of them, and that isn't added. The few drawn atoms leave the zero of the shifts with a hole unsure by about 0.04 eV, or 8% of a shift of 0.5 eV. In five defects' cells, a cutoff of 600 eV or four k-points moved r²SCAN's shifts by at most 0.01 eV, or 2% of their mean size. Between gases, such shifts were within about 5% of those of PySCF with all electrons, though each metal had only two or three gases. No larger cell was tried, and no second code has repeated a film. Against hydroxyls' measured O 1s shifts in eight crystalline hydroxides and oxyhydroxides, r²SCAN's were 14% (0.16 eV) off on average, mostly too small, which passes our bar of 25%. LAK's and HSE06's were 12% off. In amorphous InGaZnO₄, ZnGa₂O₄ and ZnAl₂O₄, seven separations of O 1s from a metal's line, less the same in that metal's own oxide, were 92% (0.23 eV) off in r²SCAN, which misses that bar, though the sources themselves scatter by 0.1 to 0.3 eV. The shifts of metal–metal bonds in GaSe and InSe had the right sign and were 33% too small, but are too few for a test. No shift at a vacancy or a hydride was checked. Sites with no such form, which can be most of them, give no value. Two sites that lead to one form count once, and a quantity is over those that have it in all its methods. The methods share their atoms, so they can agree on a difference that is only the sample's scatter."], "members": [{"member": "In:Ga:Zn = 5:1:3, cooled at 10 K/ps", "note": "Over 6 values, with a standard error of about 0.05. In 1, the form leaves a lasting rearrangement of the film.", "r²SCAN": 0.01}, {"member": "In:Ga:Zn = 5:1:6, cooled at 10 K/ps", "note": "Over 6 values, with a standard error of about 0.04. In 3, the form leaves a lasting rearrangement of the film.", "r²SCAN": -0.06}]}, {"quantity": "the mean over a film of the change from the perfect film in the number of the cell's O other than a hydroxyl's with an initial-state shift of over +0.8 eV at charge +2", "methods_and_checks": ["Plane-wave PAW DFT in VASP 6.6.1, with the potentials In_d, Ga_d_GW, Zn, O and H, at 450 eV, in a periodic amorphous cell of about 72 metal atoms, made self-consistent at the one k-point (¼, ¼, ¼). Each run begins with a rough one in PBEsol, which in a charged cell gives a BRMIX warning, as it starts from neutral atoms. Every run is a single point at a structure that r²SCAN relaxed in our DFT code, in a cell that a learned potential had quenched. A defect's structure is a minimum from a search about one site. It needn't be the lowest there, nor its charge the stable one. The cell has one defect for about 100 O, and a uniform background cancels any charge. Its O are matched to the perfect film's by the least movement, which also names any vacant site, and a distance from the defect is from the nearest of that site and its H. r²SCAN and LAK are meta-GGAs, and HSE06 is a screened hybrid. A shift is a core electron's binding energy, as XPS sees it, less its element's mean in the perfect cell. An initial-state shift has no hole, and is that of the depth of r²SCAN's 1s level, for the metals too. A shift with the hole comes from the cost in total energy of taking an electron from one atom's O 1s, In 3d, Ga 2p or Zn 2p shell and out of the cell, while the valence electrons relax, without spin, and the atoms and the other core electrons are held. That cost less the 1s level's depth is set against its mean over eight O, or two atoms of that metal, drawn at random from the perfect cell, and the difference is added to the initial-state shift. A defect's cell is aligned with the perfect one on the levels of the half of the atoms that lie furthest from the defect. The atoms described are any hydroxyl's O, the nearest metal to any H on metal and, where electrons are trapped, the nearby metal or pair of metals whose spheres gain most s electrons in r²SCAN. Beside an H, those must also match the metals that hold the electrons in our DFT code. If that leaves no O or no metal, the most changed one is added, which is that within 4 Å whose 1s level the defect moves most, up or down. In, Ga and Zn count as bonded to O within 2.65, 2.35 and 2.5 Å, and to H within 2.45, 2.2 and 2.25, and H to O within 1.3. An initial-state shift can have the wrong sign beside a defect: in our first 450 or so defects, r²SCAN's hole added 0.4 to 1.0 eV at a hydroxyl, and took 0.3 to 1.0 eV from a metal with trapped electrons, 0.2 ± 0.1 from a hydride's metal and 0.1 ± 0.2 from an O beside a vacancy. Beside a charged defect that was alone, with no free carriers, the shifts would be roughly 0.2 eV higher for each positive charge and lower for each negative one, which can be 100% of them, and that isn't added. The few drawn atoms leave the zero of the shifts with a hole unsure by about 0.04 eV, or 8% of a shift of 0.5 eV. In five defects' cells, a cutoff of 600 eV or four k-points moved r²SCAN's shifts by at most 0.01 eV, or 2% of their mean size. Between gases, such shifts were within about 5% of those of PySCF with all electrons, though each metal had only two or three gases. No larger cell was tried, and no second code has repeated a film. Against hydroxyls' measured O 1s shifts in eight crystalline hydroxides and oxyhydroxides, r²SCAN's were 14% (0.16 eV) off on average, mostly too small, which passes our bar of 25%. LAK's and HSE06's were 12% off. In amorphous InGaZnO₄, ZnGa₂O₄ and ZnAl₂O₄, seven separations of O 1s from a metal's line, less the same in that metal's own oxide, were 92% (0.23 eV) off in r²SCAN, which misses that bar, though the sources themselves scatter by 0.1 to 0.3 eV. The shifts of metal–metal bonds in GaSe and InSe had the right sign and were 33% too small, but are too few for a test. No shift at a vacancy or a hydride was checked. Sites with no such form, which can be most of them, give no value. Two sites that lead to one form count once, and a quantity is over those that have it in all its methods. The methods share their atoms, so they can agree on a difference that is only the sample's scatter."], "members": [{"member": "In:Ga:Zn = 5:1:3, cooled at 10 K/ps", "note": "Over 6 values, with a standard error of about 0.17. In 1, the form leaves a lasting rearrangement of the film.", "r²SCAN": 0.17}, {"member": "In:Ga:Zn = 5:1:6, cooled at 10 K/ps", "note": "Over 7 values, with a standard error of about 0.37. In 1, the form leaves a lasting rearrangement of the film.", "r²SCAN": 0.57}]}, {"quantity": "the mean over a film of the change from the perfect film in the number of the cell's O with an initial-state shift of over +0.8 eV at charge 0", "methods_and_checks": ["Plane-wave PAW DFT in VASP 6.6.1, with the potentials In_d, Ga_d_GW, Zn, O and H, at 450 eV, in a periodic amorphous cell of about 72 metal atoms, made self-consistent at the one k-point (¼, ¼, ¼). Each run begins with a rough one in PBEsol, which in a charged cell gives a BRMIX warning, as it starts from neutral atoms. Every run is a single point at a structure that r²SCAN relaxed in our DFT code, in a cell that a learned potential had quenched. A defect's structure is a minimum from a search about one site. It needn't be the lowest there, nor its charge the stable one. The cell has one defect for about 100 O, and a uniform background cancels any charge. Its O are matched to the perfect film's by the least movement, which also names any vacant site, and a distance from the defect is from the nearest of that site and its H. r²SCAN and LAK are meta-GGAs, and HSE06 is a screened hybrid. A shift is a core electron's binding energy, as XPS sees it, less its element's mean in the perfect cell. An initial-state shift has no hole, and is that of the depth of r²SCAN's 1s level, for the metals too. A shift with the hole comes from the cost in total energy of taking an electron from one atom's O 1s, In 3d, Ga 2p or Zn 2p shell and out of the cell, while the valence electrons relax, without spin, and the atoms and the other core electrons are held. That cost less the 1s level's depth is set against its mean over eight O, or two atoms of that metal, drawn at random from the perfect cell, and the difference is added to the initial-state shift. A defect's cell is aligned with the perfect one on the levels of the half of the atoms that lie furthest from the defect. The atoms described are any hydroxyl's O, the nearest metal to any H on metal and, where electrons are trapped, the nearby metal or pair of metals whose spheres gain most s electrons in r²SCAN. Beside an H, those must also match the metals that hold the electrons in our DFT code. If that leaves no O or no metal, the most changed one is added, which is that within 4 Å whose 1s level the defect moves most, up or down. In, Ga and Zn count as bonded to O within 2.65, 2.35 and 2.5 Å, and to H within 2.45, 2.2 and 2.25, and H to O within 1.3. An initial-state shift can have the wrong sign beside a defect: in our first 450 or so defects, r²SCAN's hole added 0.4 to 1.0 eV at a hydroxyl, and took 0.3 to 1.0 eV from a metal with trapped electrons, 0.2 ± 0.1 from a hydride's metal and 0.1 ± 0.2 from an O beside a vacancy. Beside a charged defect that was alone, with no free carriers, the shifts would be roughly 0.2 eV higher for each positive charge and lower for each negative one, which can be 100% of them, and that isn't added. The few drawn atoms leave the zero of the shifts with a hole unsure by about 0.04 eV, or 8% of a shift of 0.5 eV. In five defects' cells, a cutoff of 600 eV or four k-points moved r²SCAN's shifts by at most 0.01 eV, or 2% of their mean size. Between gases, such shifts were within about 5% of those of PySCF with all electrons, though each metal had only two or three gases. No larger cell was tried, and no second code has repeated a film. Against hydroxyls' measured O 1s shifts in eight crystalline hydroxides and oxyhydroxides, r²SCAN's were 14% (0.16 eV) off on average, mostly too small, which passes our bar of 25%. LAK's and HSE06's were 12% off. In amorphous InGaZnO₄, ZnGa₂O₄ and ZnAl₂O₄, seven separations of O 1s from a metal's line, less the same in that metal's own oxide, were 92% (0.23 eV) off in r²SCAN, which misses that bar, though the sources themselves scatter by 0.1 to 0.3 eV. The shifts of metal–metal bonds in GaSe and InSe had the right sign and were 33% too small, but are too few for a test. No shift at a vacancy or a hydride was checked. Sites with no such form, which can be most of them, give no value. Two sites that lead to one form count once, and a quantity is over those that have it in all its methods. The methods share their atoms, so they can agree on a difference that is only the sample's scatter."], "members": [{"member": "In:Ga:Zn = 5:1:3, cooled at 10 K/ps", "note": "Over 6 values, with a standard error of about 0.33. In 1, the form leaves a lasting rearrangement of the film.", "r²SCAN": -0.33}, {"member": "In:Ga:Zn = 5:1:6, cooled at 10 K/ps", "note": "Over 6 values, with a standard error of about 0.26. In 3, the form leaves a lasting rearrangement of the film.", "r²SCAN": 0.0}]}]}